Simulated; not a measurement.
{"formula": "Pd5SnSi", "space_group": "P4/mmm", "property": "Seebeck coefficient against doping and temperature", "of": {"carriers": "electrons"}, "method": {"name": "Boltzmann equation at a constant relaxation time, on HSE06's bands with spin–orbit coupling, as our own script fitted them to its levels and r²SCAN's", "program": "The DFT code and BoltzTraP2 26.3.1", "known_error": "In our tests on five undoped semimetals at 300 K, it had the wrong sign in two, and missed the measured coefficients by 8 to 79 μV/K, while it gave another, Fe₂VAl, a false gap of about 1 eV. In later tests with the DFT code on ScAs and WSi₂, whose bands overlap by over 1 eV, it had the right signs, and missed their small coefficients by up to 7 μV/K. Our only test on a doped crystal whose bands overlap by over 0.1 eV in r²SCAN was Cu₃SbSe₄, which is really a semiconductor, and there it missed measured coefficients by up to 370 μV/K."}, "notes": ["Each mass is that of one parabolic band with as many electrons and the same conductivity or Seebeck coefficient. Those are of the electrons alone, and count the undoped crystal's own among them.", "The values without an axis are for grains of all orientations side by side.", "While one sign of carrier conducts, the coefficient depends on how the relaxation time changes with energy, and not on its length. The second set of values has scattering in proportion to the density of states, which in doped crystals missed measurements by more, nearly always falling short, and sometimes had the wrong sign. Among undoped semimetals it had the measured sign in CoSi, NbP, NbAs, TaAs and ScAs, but on r²SCAN's bands not in Fe₂VAl.", "Doping only moves the Fermi level in the static crystal's bands, which is crude at 10²¹ per cm³. Phonon drag and polarons are left out, and whether the crystal can be so doped or so heated isn't calculated."], "caution": "Some of these results are doubtful; see the notes after them.", "structure": {"cell": {"a": 3.972, "c": 6.944}, "sites": [["Pd", "1a", 0, 0, 0], ["Pd", "4i", 0, 0.5, 0.2957], ["Sn", "1c", 0.5, 0.5, 0], ["Si", "1b", 0, 0, 0.5]], "relaxed_in": "r²SCAN", "starting_structure": "a calculated one from the Materials Project"}, "values": {"seebeck_coefficient_microvolt_per_K": null}, "ground_state": {"method": "r²SCAN", "program": "dft", "energy_above_hull_meV_per_atom": 0, "magnetic_order": "none"}, "notes_on_the_results": {"notes": ["The fit to HSE06's levels misses by more than our check allows. The interpolation misses further points by about 20 meV, which is more than our check allows. So the figures are only a guide, and aren't counted as this crystal's values.", "The bands are r²SCAN's, corrected by a fit to HSE06's own levels at 49 k-points. Near the edges the fit misses a point that is left out of it by about 33 meV, on average.", "The bands have an overlap of 2.96 eV, against an overlap of 2.41 eV in r²SCAN with spin–orbit coupling. A narrow gap or an overlap can change much with the method, and these results with it.", "Within 0.3 eV of their bottom, the conduction bands have minima at a point near k = (0.46, 0.46, 0) (one valley). Here k is in the reciprocal axes of the conventional cell. Valleys with a barrier of under 15 meV between them count as one.", "BoltzTraP2 interpolated the bands from 815 k-points that symmetry leaves distinct, and misses further points in and around the overlap by about 20 meV.", "If the real crystal has a gap, even HSE06 may leave it too narrow or closed, since the structure was relaxed without one, which can move the bonds that set it.", "The undoped crystal's own electrons and holes change the coefficient by 10 μV/K or more up to 10²⁰ per cm³ at 300 K, up to 10²¹ at 600 K and up to 10²¹ at 900 K, and the second set's often at heavier doping and lower temperature too. Those values, of which some even have their sign reversed, hang on the overlap, and on giving electrons and holes the same relaxation time.", "The undoped values hang on the overlap, and the coefficient above all on the assumption that electrons and holes have the same relaxation time.", "The highest power factor is sought among the dopings of 10¹⁷ to 10²¹ per cm³ that give the coefficient the carriers' own sign, and leave the Fermi level within 0.5 eV of the overlap. At 300, 600 and 900 K it is still rising at one of those limits. At 300, 600 and 900 K its coefficient is under 100 μV/K in size, so the carriers' own conduction of heat would leave a poor thermoelectric."]}, "run_times": {"this_property": ["r²SCAN+SOC single point with band energies, 11 runs (7 atoms, 486 k-points): from 9 s (bands at 12 k-points) to 27 s (bands at 130 k-points) on 16 vCPUs (AMD EPYC), summing to 3.4 min.", "Gaussian-process model of a hybrid's correction to the bands, 4 runs: 1 to 2 s each on 4 vCPUs (Intel Xeon), summing to 5 s.", "HSE06+SOC single point with band energies, 4 runs (7 atoms, 75 k-points, light settings): from 2.9 min (bands at 7 k-points) to 5.8 min (bands at 12 k-points) on 16 vCPUs (AMD EPYC), summing to 18 min.", "BoltzTraP2, band interpolation and Boltzmann transport (7 atoms, 17 bands, 815 irreducible k-points): 37 s on 4 vCPUs (Intel Xeon).", "BoltzTraP2, band interpolation and search for valleys (7 atoms, 17 bands, 815 irreducible k-points): 26 s on 4 vCPUs (Intel Xeon).", "Together these used 5.8 vCPU-hours."]}}